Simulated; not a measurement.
{"step": "Mo(NH3)Cl3* → Mo(NH3)Cl2* + Cl*", "face": "β-Mo₂N(001)", "about": "Part of a network of reactions for the thermal atomic layer deposition of Mo2N on itself. The slab was cut from the crystal at rev-vdW-DF2's lattice (a = 4.244, c = 7.987 Å), and is 10.3 Å thick, with its lowest 67% of atoms held and Mo and N outermost. In rev-vdW-DF2 it had the lowest surface energy of 12 endings with the film's own formula, of 8 low-index faces that aren't polar, each in its smallest cell. In rev-vdW-DF2's tests of this slab with Cl, CO and an adatom, a finer k-mesh than the energies' moved an energy of adsorption by up to 0.03 eV (1.3%), a wider cell (where the site was the same) by 0.01 eV (0.4%), and more held layers by 0.01 eV (0.6%), where the percentages are of those energies' mean size. In rev-vdW-DF2 3.5% of the bulk crystal's phonon modes are imaginary, down to 125i cm⁻¹, so it may distort, though this slab didn't. By that functional's static energies this ending would take up more N wherever the film is stable, so a lone fragment here binds to a face that would probably be partly covered. Vibrations are taken on a rigid slab, so by the reduced mass the stretch of a bond to one of its N, other than H's, can be a quarter or more too low. The film is taken to be this form of the crystal, though it may grow in another, or be amorphous.", "method": "Plane-wave PAW DFT in our DFT code. rev-vdW-DF2 made the structures and vibrations, from starts that learned potentials proposed, and r²SCAN+rVV10, optB88-vdW and RPBE are single points on those structures. optB88-vdW is close kin to rev-vdW-DF2, so their agreement shows little, and RPBE has no dispersion, so it binds large fragments too weakly. A star marks what is adsorbed. Each fragment is alone in its cell on a clean face, where a film that grows is crowded and rough. Energies are electronic, with no zero-point energy unless they say so. The slab is Mo72N36, with its lowest 72 atoms held, in a cell of 1.08 nm² by 27.5 Å, with a dipole correction. Its k-mesh is 2×2 shifted for structures and 3×3 shifted for energies, which are extrapolated from a Gaussian smearing of 0.2 eV. Each energy had a search for lower electronic states. rev-vdW-DF2's also tested for a magnet, and the other methods have spin only where it found one. Wavenumbers are with the slab held still, so by the reduced mass the stretch of a bond to one of its atoms is too low, by up to about half where that atom is much the lighter. Reactants and products are each at their lowest found, and apart, from runs that aren't among those timed here. Atoms count as bonded within 1.22 times the sum of their covalent radii plus 0.1 Å, and hollows of different stacking aren't told apart.", "search": "The learned potential PET-MAD began 18 scans and 40 guesses with the bonds half made, and refined the lowest, which it also tried at 24 other places. Another learned potential climbed from 32 copies of the lowest tops. DFT tried 2 of the lowest paths, and a lower one may exist. Moves between sites and conformers are taken to be faster than the step. One calculator jumped between all these structures, which is the likely cause of any warning on its trajectory's energy.", "known_errors": ["Against 15 barriers of small molecules on Ru, Rh, Ir and NiAl, derived from measurements (three are those of functionals that match molecular beams, one of them RPBE), the mean absolute error was 0.41 eV (46% of the mean size) in rev-vdW-DF2, 0.50 (55%) in r²SCAN+rVV10, 0.35 (39%) in optB88-vdW and 0.16 (18%) in RPBE. On average rev-vdW-DF2 put the 7 from the gas 0.56 eV (77%) too low, the 5 splittings on the surface 0.29 eV (31%) too low and the 3 recombinations 0.28 eV (22%) too high. In rev-vdW-DF2, 29 differences between them of over 0.2 eV (0.87 on average) were 58% off, and 86% had the right sign. So rev-vdW-DF2 missed our pass mark (0.2 eV and 25%, with differences under 50% off and 85% right in sign). RPBE met it. Trends between faces are barely tested. No measured case had a halogen, a precursor or a large ligand, or was on Mo or a silicide.", "In all 26 whole reactions that were checked against tabulated enthalpies (of metal halides, carbonyls and RuO₄), all four methods put the way from the gaseous precursor to the film too far uphill, by a mean 1.6 to 1.9 eV a molecule (47% to 57% of the mean size). Their spread doesn't show this error, and how it's shared among the steps is unknown.", "A random 162 steps were searched again on PET-MAD alone, about three times as hard and from another seed. In rev-vdW-DF2 its top was over 0.1 eV lower (about 14% of a typical barrier) in 24, and that much higher in 11. Only 10 of the lower ones were converged saddles that lead to the products, and those were at most 0.5 eV lower.", "As a test of the program alone, VASP made r²SCAN+rVV10 single points on the same structures for 1099 steps of smaller fragments without spin. Its barriers differed from our DFT code's by a mean 0.004 eV (0.6% of their mean size), and by at most 0.03."], "outcome": "The top is a saddle that was converged on DFT's forces, with a negative curvature along its mode. DFT relaxations from its two sides gave the structures before and after it. Those could stop at 0.05 eV/Å, so either may be a shelf and no true minimum.", "top_above_the_reactants_eV": {"rev-vdW-DF2": 0.03, "r²SCAN+rVV10": 0.02, "optB88-vdW": 0.02, "RPBE": 0.0, "range": "0.03 eV, of values near zero (0.01 eV without RPBE)"}, "reaction_energy_eV": {"rev-vdW-DF2": -0.24, "r²SCAN+rVV10": -0.23, "optB88-vdW": -0.23, "RPBE": -0.24, "range": "0.01 eV, 4% of their mean size (0.01 eV without RPBE)", "signs": "agree"}, "rates": {"about": "By transition-state theory, at kT/h over the highest in free energy of the top and the two sides, with no tunnelling, diffusion or count of equivalent paths. Where two fragments meet, a constant is per site, and is to be multiplied by both coverages. The adsorbate's atoms vibrate harmonically on a rigid slab, with imaginary modes and those under 50 cm⁻¹ raised to that, which understates the entropy of what is loosely bound.", "°C": [200, 300, 400], "forward": {"rev-vdW-DF2_zero_point_change_to_the_top_eV": -0.01, "rev-vdW-DF2_prefactor_over_the_top_at_300_°C_per_s": "3.2e+12", "log10_rate_constant_per_s": {"rev-vdW-DF2": [12.3, 12.3, 12.4], "r²SCAN+rVV10": [12.4, 12.4, 12.4], "optB88-vdW": [12.4, 12.4, 12.4], "RPBE": [12.6, 12.6, 12.6], "range": [0.3, 0.3, 0.2], "range_without_RPBE": [0.1, 0.1, 0.0]}}, "backward": {"rev-vdW-DF2_zero_point_change_to_the_top_eV": 0.0, "rev-vdW-DF2_prefactor_over_the_top_at_300_°C_per_s": "2.0e+12", "log10_rate_constant_per_s": {"rev-vdW-DF2": [9.5, 10.0, 10.3], "r²SCAN+rVV10": [9.6, 10.1, 10.4], "optB88-vdW": [9.6, 10.1, 10.4], "RPBE": [9.8, 10.2, 10.5], "range": [0.3, 0.2, 0.2], "range_without_RPBE": [0.1, 0.1, 0.1]}}}, "in_rev-vdW-DF2": {"apart": {"Mo(NH3)Cl3*": "Mo to 4 Mo; Cl to 1 Mo (×3)", "Mo(NH3)Cl2*": "Mo to 4 Mo; Cl to 1 Mo (×2)", "Cl*": "Cl to 2 Mo"}, "along_the_path": {"before": {"eV_against_the_top_on_the_structures_mesh": -0.03, "parting_Mo1–Cl2_Å": 2.89, "bonded": "Mo to 4 Mo; Cl to 1 Mo (×3)"}, "top": {"eV_against_the_top_on_the_structures_mesh": 0.0, "parting_Mo1–Cl2_Å": 3.42, "bonded": "Mo to 4 Mo; Cl to 1 Mo (×3)"}, "after": {"eV_against_the_top_on_the_structures_mesh": -0.18, "parting_Mo1–Cl2_Å": 4.17, "bonded": "Mo to 4 Mo; Cl to 2 Mo; Cl to 1 Mo (×2)"}}, "at_the_top": {"bonds_to_the_slab_Å": {"Mo1–Mo(s)": [2.27, 2.84, 2.84, 3.19], "Cl2–Mo(s)": [2.44], "Cl3–Mo(s)": [2.48], "Cl4–Mo(s)": [2.48]}, "own_bonds_Å": {"Mo1–Cl3": 2.44, "Mo1–Cl4": 2.44, "Mo1–N5": 2.26, "N5–H6": 1.02, "N5–H7": 1.02, "N5–H8": 1.03}, "bader_charge_e": -0.9, "bader_charges_e": {"Mo1": 0.79, "Cl2": -0.62, "Cl3": -0.59, "Cl4": -0.6, "N5": -1.04, "H6": 0.39, "H7": 0.39, "H8": 0.38}, "work_function_eV": {"clean": 4.15, "with_it": 3.61}, "d_band_centre_of_the_bonded_atoms_when_clean_eV": -0.3, "largest_move_of_a_slab_atom_Å": 0.31, "wavenumbers_cm-1": "40i 72 76 85 102 106 107 149 180 205 216 228 243 263 309 375 590 618 1175 1590 1592 3338 3440 3459", "structure_Å": "Mo1 0.00 0.00 1.61; Cl2 -2.42 -2.38 2.07; Cl3 -1.86 1.45 2.22; Cl4 1.44 -1.86 2.23; N5 0.81 0.82 3.55; H6 1.81 0.60 3.63; H7 0.70 1.83 3.57; H8 0.34 0.43 4.37; Mo(s) 1.09 1.08 -0.07; Mo(s) -1.84 -1.82 -0.24; Mo(s) -1.84 1.14 -0.23; Mo(s) 1.13 -1.84 -0.23"}}, "run_times": ["a search for a fragment's poses with the learned potential PET-MAD (116 atoms): 1,094 s on 16 vCPUs (AMD EPYC).", "a search for a step's saddles with the learned potential PET-MAD (116 atoms): 981 s on 16 vCPUs (Intel Xeon).", "rev-vdW-DF2 search for a saddle and its ends in our DFT code, with the learned potential PET-MAD choosing the steps, 2 runs (116 atoms): 1,047 to 1,173 s each on 16 vCPUs (Intel Xeon).", "rev-vdW-DF2 relaxation of a slab in our DFT code (108 atoms): 56 s on 16 vCPUs (AMD EPYC).", "rev-vdW-DF2 single point on a slab in our DFT code, with a search for lower electronic states, 3 runs (108 to 116 atoms): 31 to 1,487 s each on 16 vCPUs (AMD EPYC, Intel Xeon).", "r²SCAN+rVV10 single point on a slab in our DFT code, with a search for lower electronic states, 2 runs (108 to 116 atoms): 227 to 252 s each on 16 vCPUs (AMD EPYC).", "optB88-vdW single point on a slab in our DFT code, with a search for lower electronic states, 2 runs (108 to 116 atoms): 72 to 95 s each on 16 vCPUs (AMD EPYC, Intel Xeon).", "RPBE single point on a slab in our DFT code, with a search for lower electronic states, 2 runs (108 to 116 atoms): 78 to 122 s each on 16 vCPUs (Intel Xeon).", "searches for saddles and their ends with a learned potential, and not DFT (116 atoms): 26 s on one shared H100.", "rev-vdW-DF2 force constants of an adsorbate by finite differences in our DFT code, 2 runs (116 atoms): 933 to 1,030 s each on 16 vCPUs (Intel Xeon)."]}